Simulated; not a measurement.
{"formula": "Fr2LiBiI6", "space_group": "Fm-3m", "property": "electric field gradients and quadrupole couplings", "method": {"name": "r²SCAN+rVV10", "program": "dft", "known_error": "In our tests on 74 crystals, 83 quadrupole couplings of various elements lay typically 10% from the measured ones, and within 25% four times in five, though small ones can be far off."}, "notes": ["The gradients are for atoms at rest. Vzz is the tensor's principal value of largest size. A coupling is the size of eQVzz/h, for the isotope's tabulated quadrupole moment Q (Stone, IAEA, INDC(NDS)-0833, 2021).", "Spin–orbit coupling is left out, which can move the gradients at and beside Bi and I. In our tests it moved some heavy elements' by next to nothing, and Bi's in Bi₂Se₃ by over half.", "The remaining notes are on the crystal's structure and ground state.", "Nearly all the compounds of Fr from which the hull is built are copies of like elements' compounds, so a missing competing phase is likelier than usual.", "Without spin–orbit coupling, the gap in r²SCAN+rVV10 of a compound of Pb, Bi or Po can be far wider than the real one, as it is in PbTe and Bi₂Te₃.", "With spin–orbit coupling a gap in r²SCAN+rVV10 is usually too narrow, so it needn't be nearer the real one than the gap without."], "values": {"sites": {"Fr": {"Vzz_1e21_V_per_m2": 0.0}, "Li": {"Vzz_1e21_V_per_m2": 0.0}, "Bi": {"Vzz_1e21_V_per_m2": 0.0}, "I": {"Vzz_1e21_V_per_m2": 38.7, "asymmetry": 0.0, "Vzz_axis": "along ⟨100⟩ (along its bonds to Bi and Li)", "isotope": "127I", "quadrupole_coupling_size_MHz": 644, "highest_NQR_line_MHz": 193}}}, "structure": {"cell": {"a": 11.988}, "sites": [["Fr", "8c", 0.25, 0.25, 0.25], ["Li", "4a", 0, 0, 0], ["Bi", "4b", 0.5, 0.5, 0.5], ["I", "24e", 0.2454, 0, 0]], "relaxed_in": "r²SCAN+rVV10", "starting_structure": "a guess, made by putting other elements into another crystal's structure, with its cell estimated from like compounds, by learned potentials and a fit to DFT's volumes"}, "ground_state": {"method": "r²SCAN+rVV10", "program": "dft", "energy_above_hull_meV_per_atom": 18, "magnetic_order": "none"}, "notes_on_the_results": {"notes": ["Among the atoms of I, Vzz lies along 3 different directions.", "By Löwdin's projections, I's p orbital along the axis of Vzz holds 1.64 electrons, and the two across it 1.93 each on average. These counts move charge from anions to cations, so they compare only between sites with like neighbours, and to about 0.03 electron. In our tests such counts followed large changes of a gradient, but not always those of about 10%."]}, "run_times": {"this_property": ["r²SCAN+rVV10 single point with electric field gradients (10 atoms, 5×5×5 k-mesh): 34 s on 4 vCPUs (Intel Xeon).", "r²SCAN+rVV10 single point (10 atoms, 5×5×5 k-mesh): 40 s on 4 vCPUs (Intel Xeon).", "Together these used 4.9 vCPU-minutes."]}}